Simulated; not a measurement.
{"formula": "TlEr2Cu3S5", "space_group": "Cmcm", "property": "dielectric response", "method": {"name": "r²SCAN perturbation theory, at 0 K", "program": "our DFT code", "known_error": "In our tests against measurements, in r²SCAN, electronic permittivities over 5, in transition metals' compounds, were typically 16% too high (12 crystals), and static ones under 20 in those compounds were 13% off (10, mostly measured at room temperature), but no tested crystal had 4f in the core without being an oxide."}, "notes": ["Our six compounds of Cu had electronic permittivities 15 to 38% too high.", "The indices and the reflectance, at normal incidence, hold well below the gap and above the vibrations, and the polarisability is by Clausius and Mossotti's relation. A single permittivity is a mean over directions, and the single index and the reflectance follow from the mean electronic permittivity. The principal indices are listed lowest first, and the birefringence is their spread.", "Tensors have x along a and y in the plane of a and b, and a Born tensor is that of the atom at its site's listed position, with a row for each direction of the field. An element's sites are numbered in the structure's order.", "The listed frequencies are harmonic, at Γ and transverse, with each degenerate set given once. Stability away from Γ wasn't calculated.", "The values leave out spin–orbit coupling.", "The remaining notes are on the crystal's structure and ground state.", "Er is calculated as trivalent, with its 4f electrons held in the core, so their moment and levels are left out. Its PAW file is pslibrary's, regenerated with an added f projector that was set by agreement with VASP.", "r²SCAN puts Cu's and Ag's filled d levels too high, so such a compound's gap is typically 0.6 to 1.1 eV too narrow, and can close.", "The ground state's values with spin–orbit coupling are our DFT code's without it, plus the changes that VASP finds in r²SCAN, since our DFT code can't add it with our PAW files that hold 4f electrons in the core."], "structure": {"cell": {"a": 3.896, "b": 13.742, "c": 16.3}, "sites": [["Tl", "4c", 0, 0.0697, 0.25], ["Er", "8f", 0, 0.1922, 0.5935], ["Cu", "4c", 0, 0.3527, 0.25], ["Cu", "8f", 0, 0.4172, 0.5376], ["S", "4c", 0, 0.7606, 0.25], ["S", "8f", 0, 0.1673, 0.0699], ["S", "8f", 0, 0.4386, 0.1143]], "relaxed_in": "r²SCAN", "starting_structure": "a calculated one from the Materials Project"}, "values": {"static_permittivity": 18.8, "electronic_permittivity": 8.19, "ionic_permittivity": 10.6, "refractive_index": 2.86, "principal_refractive_indices": [2.814, 2.83, 2.94], "birefringence": 0.126, "reflectance_below_the_gap": 0.232, "electronic_polarisability_Å3_per_formula_unit": 36.7, "static_permittivity_tensor": [[17.9, 0, 0], [0, 17.6, 0], [0, 0, 21.0]], "electronic_permittivity_tensor": [[7.92, 0, 0], [0, 8.01, 0], [0, 0, 8.64]], "born_charges_e": [{"site": "Tl", "mean": 2.25, "tensor": [[1.69, 0, 0], [0, 2.5, 0], [0, 0, 2.55]]}, {"site": "Er", "mean": 3.95, "tensor": [[4.18, 0, 0], [0, 3.51, -0.48], [0, -0.17, 4.17]]}, {"site": "Cu1", "mean": 0.71, "tensor": [[0.56, 0, 0], [0, 0.55, 0], [0, 0, 1.01]]}, {"site": "Cu2", "mean": 0.71, "tensor": [[0.7, 0, 0], [0, 0.56, 0.12], [0, 0.14, 0.87]]}, {"site": "S1", "mean": -2.59, "tensor": [[-1.89, 0, 0], [0, -2.07, 0], [0, 0, -3.81]]}, {"site": "S2", "mean": -2.47, "tensor": [[-2.69, 0, 0], [0, -2.16, -0.07], [0, -0.2, -2.55]]}, {"site": "S3", "mean": -2.37, "tensor": [[-2.37, 0, 0], [0, -2.39, -0.19], [0, 0.03, -2.36]]}], "infrared_active_frequencies_cm-1": [31, 34, 44, 50, 63, 73, 80, 80, 80, 91, 94, 126, 131, 174, 189, 210, 218, 226, 246, 250, 259, 272, 280, 291, 311, 341], "permittivity_that_each_adds": [1.02, 0.05, 1.46, 0.9, 0.07, 0.18, 0.29, 0.01, 0.29, 0.27, 0.28, 0.18, 0.05, 1.77, 0.03, 1.52, 1.11, 0.32, 0.12, 0.04, 0.23, 0.16, 0.04, 0.1, 0.03, 0.09], "other_optical_frequencies_cm-1": [26, 34, 37, 45, 61, 69, 71, 72, 72, 74, 81, 81, 88, 88, 88, 94, 101, 118, 139, 139, 200, 212, 216, 217, 218, 232, 236, 238, 250, 259, 264, 272, 275, 276, 305, 315, 350], "highest_polar_longitudinal_frequency_cm-1": 351}, "ground_state": {"method": "r²SCAN", "program": "our DFT code", "energy_above_hull_meV_per_atom": 0, "magnetic_order_without_4f_moments": "none"}, "notes_on_the_results": {"notes": ["Of the 10.6 that the ions add to the mean permittivity, 1.77 comes from the vibration at 174 cm⁻¹ (kinetic energy 68% S, 19% Er and 13% Cu), 1.52 from that at 210 cm⁻¹ (82% S and 14% Er) and 1.46 from that at 44 cm⁻¹ (73% Tl and 12% Er). The lowest vibration that adds 0.1 or more is at 31 cm⁻¹ (77% Tl and 13% Er), and adds 1.02. The polar vibrations' mean frequency, weighted by what each adds and taken over inverse squares, is 64 cm⁻¹.", "The lowest optical vibration's kinetic energy is 98% Tl, and the highest one's 95% S.", "The structure's symmetry forbids piezoelectricity."]}, "run_times": {"this_property": ["Our DFT code, r²SCAN DFPT Γ-point phonons, permittivity and Born charges with their ground state (22 atoms, 48 k-points, 384-point k-mesh for the field's response in a reduced basis): 32 min on 16 vCPUs (AMD EPYC)."]}}